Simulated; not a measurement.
{"formula": "Pd2HfAl", "space_group": "Fm-3m", "property": "the elastic constants, and the bulk, shear and Young's moduli, in a hybrid", "method": {"name": "small strains in a hybrid, starting from the crystal as relaxed in HSEsol", "program": "dft", "run_in": "HSEsol", "as_run": ["There are no elastic constants in HSEsol. A strained cell's energy doesn't fit a stress that is linear in the strain, as happens near an instability. That was in r²SCAN at HSEsol's lattice, where the cells are first relaxed, so none was run in HSEsol."], "in_general": "The crystal is strained slightly along each independent direction, in the hybrid that relaxed it and its own magnetic order. Each cell's atoms are relaxed on a coarse k-mesh, and r²SCAN's change of stress on a fine one corrects for that, except in a magnetic or correlated insulator, or where a strain nearly closes r²SCAN's gap. The moduli are Hill's means at 0 K. The DFT code relaxes the crystal and each strained cell's atoms, and gives the stresses. Our own scripts combine them and fit the constants."}, "structure": {"cell": {"a": 6.343}, "sites": [["Pd", "8c", 0.25, 0.25, 0.25], ["Hf", "4a", 0, 0, 0], ["Al", "4b", 0.5, 0.5, 0.5]], "relaxed_in": "HSEsol", "starting_structure": "a calculated one from the Materials Project"}, "values": {"bulk_modulus_in_GPa": null, "shear_modulus_in_GPa": null, "Young's_modulus_in_GPa": null}, "notes_on_the_results": {"notes": ["There are no elastic constants in HSEsol. A strained cell's energy doesn't fit a stress that is linear in the strain, as happens near an instability. That was in r²SCAN at HSEsol's lattice, where the cells are first relaxed, so none was run in HSEsol."]}, "run_times": {"this_calculation": ["r²SCAN relaxation in a fixed cell for the elastic constants, 3 runs (4 atoms, 17×17×17 k-mesh): from 7 s (1 step) to 1.8 min (5 steps) on 16 vCPUs (Intel Xeon), summing to 3.0 min."]}}